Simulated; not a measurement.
{"formula": "Y(CN2)F", "space_group": "P2_1/m", "property": "point defect", "of": {"defect": "O on N's site", "site": ["N", "2e", 0.5595, 0.25, 0.7831]}, "method": {"name": "r²SCAN supercell at one k-point, searched from several starting structures in PBEsol, corrected for its size, and set against HSE06's band edges", "program": "VASP 6.6.1, with our DFT code for the band edges and the permittivity, and pydefect 0.10.1 for the correction"}, "notes": ["Charges from +1 to −1 were calculated, in a supercell of 80 atoms whose images lie 10.5 Å apart. There, at one mean-value k-point, away from Γ, VASP relaxed eleven defect structures with PBEsol, and then, with r²SCAN, the best at each charge that the defect held. A relaxation stops, often at its first step in the second functional, once it is predicted to gain under 4 meV more in the first or 8 meV in the second, and that gain is counted. One that runs out of steps may have up to 50 meV left. The size correction (after Kumagai and Oba) uses a static permittivity of 8.2 to 13.9 by axis. Of two sites it is on the one that is lowest at a charge of +1, by 0.03 eV in PBEsol. Its other charges were started only there, and on another site its levels may differ.", "The remaining notes are on the crystal's structure and ground state.", "The gap in r²SCAN is typically 20 to 30% too narrow, by our tests."], "caution": "Some of these results are doubtful; see the notes after them.", "structure": {"cell": {"a": 5.421, "b": 3.504, "c": 6.452, "beta": 97.38}, "sites": [["Y", "2e", 0.1443, 0.25, 0.2687], ["C", "2e", 0.3517, 0.25, 0.8318], ["N", "2e", 0.1381, 0.25, 0.8803], ["N", "2e", 0.5595, 0.25, 0.7831], ["F", "2e", 0.8346, 0.25, 0.4867]], "relaxed_in": "r²SCAN", "starting_structure": "a calculated one from the Alexandria database"}, "values": {"host_band_gap_eV": 4.56, "stable_charges": [1, -1], "transition_levels": [{"charges": "+1/-1", "above_valence_band_eV": 3.29, "below_conduction_band_eV": 1.27}], "formation_energy_with_fermi_level_at_valence_band_top_eV": {"+1": 0.12, "0": 3.57, "-1": 6.69}, "formation_energy_with_fermi_level_in_mid_gap_eV": 2.4, "growth_for_these_energies": {"chemical_potentials_from_elements_at_0_K_eV": {"O": -4.51, "N": -0.61}, "in_equilibrium_with": ["the phases into which the crystal would decompose, in its place", "elemental C", "solid YF₃ from the Materials Project", "solid Y₂(CN₂)₃ (structure by analogy)", "solid YN from the Materials Project", "solid Y₃O₂F₅ (structure by analogy)"]}, "capture_of_a_carrier": {"charge_before": -1, "captures": "hole", "zero_phonon_line_eV": 3.12, "relaxation_energy_eV": 1.59, "mean_phonon_energy_meV": 91, "huang_rhys_factor": 17.6, "classical_barrier_to_nonradiative_capture_eV": 0.37, "emission_peak_if_radiative_eV": 1.53, "emission_width_at_300_K_eV": 0.92}}, "ground_state": {"method": "r²SCAN", "program": "our DFT code", "energy_above_hull_meV_per_atom": 12, "magnetic_order": "none"}, "notes_on_the_results": {"notes": ["Aligned by the mean electrostatic potential, HSE06's valence-band top lies 0.49 eV below r²SCAN's, and its conduction-band bottom 0.32 eV above r²SCAN's, whose gap is 3.75 eV with the supercell's settings. Unless it is said below, a deep level stays put while those edges move, so its depth changes by that edge's shift.", "The level (+1/−1) takes more than one electron at once (negative U), and there the charge 0 lies 0.16 eV higher.", "At a charge of +1, it has 1 C at 1.20 Å, where N had 1 C at 1.21 Å. At a charge of −1, it has 1 C at 1.37 Å, where N had 1 C at 1.21 Å.", "By these energies the crystal can't form from F₂ and N₂ at 1000 K and 1 bar (−1.09 eV for F and −1.03 eV for N), so, of the growths that its competing phases allow, the one that needs the least of those gases is taken, whether or not it is the best. These energies put the crystal 12 meV per atom above its competing phases of other formulas, which is within the functional's error, so it is taken as level with them, which narrows the chemical potentials' range or fixes them.", "At a charge of −1 the defect can capture a hole from the valence-band top, which frees 3.12 eV. The atoms then move, by 3.7 amu^½ Å in mass-weighted distance, and give 1.59 eV to phonons, so the emission peaks at 1.53 eV. Of that relaxation, 0.33 eV is the correction for the cell's size, mostly for the ions' polarisation beyond it. The motion and its forces are only those within the cell. By the forces that set off that motion, the phonons' mean energy is 91 meV, and so the Huang–Rhys factor is 18. That makes the band 0.89 eV wide at half its height in the cold, and 0.92 eV at 300 K. The two states' parabolas cross 0.37 eV up, which is the classical barrier to capture without light. Any error in HSE06's gap passes into these energies. This capture is at the level (0/−1), 3.12 eV above the valence-band top and 1.43 eV below the conduction-band bottom. That isn't among the levels above, since the state at a charge of 0 misses being stable by 0.16 eV where it comes nearest. In that state, with one unpaired electron and 66% of the atoms' spin on one C and one O, it has 1 C at 1.28 Å, where N had 1 C at 1.21 Å. Stiff modes rule the phonons' mean energy, so the Huang–Rhys factor is a lower bound. The hole is taken from its band's edge, though by this method it first traps itself in this crystal, by 0.30 eV, which would lower the zero-phonon line by as much. In our tests in GaN, this method's emission peaks were 0.15 to 0.9 eV too low.", "Only the nearest neighbours are listed, so longer bonds may be left out. HSE06 often makes so wide a gap too narrow, by a few tenths of an eV or, in the widest, by over 2 eV, so levels may lie further from one edge or both than is given, and one just inside the true gap may be missed. The edges' error also passes into the formation energies of charged states, and of those with a shallow or localised carrier."], "on_the_method": {"known_error": "Twenty donors' levels were 0.15 eV from measured ones on average, but the seven deeper than 0.1 eV were 0.4 off and the worst 1.4; formation energies were 0.5 eV off for Schottky and Frenkel pairs, nearly all in halides, and a like calculation of neutral oxygen vacancies was 0.8 eV off."}}, "run_times": {"this_property": ["Our DFT code, r²SCAN single point (10 atoms, 80 k-points): 6 s on 4 vCPUs (Intel Xeon).", "Our DFT code, HSE06 single point with band energies (10 atoms, 48 k-points, bands at 1 k-point): 19 s on 16 vCPUs (AMD EPYC).", "Our DFT code, r²SCAN single point with band energies (10 atoms, 160 k-points, bands at 4 k-points): 9 s on 4 vCPUs (Intel Xeon).", "Our DFT code, r²SCAN DFPT Γ-point phonons, permittivity and Born charges with their ground state (10 atoms, 80 k-points, further k-points of its own for the field's response): 14 s on 16 vCPUs (AMD EPYC).", "pydefect, finite-size charge corrections, 11 runs: 2 to 3 s each on 4 vCPUs, summing to 30 s.", "Its runs, timed or not, include those on the perfect crystal, and any on an element, but not those behind its hull of competing phases."]}}